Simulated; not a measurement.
{"material": "amorphous Si₀.₆Zr₀.₄O₂ on Ge", "family": "amorphous insulators on silicon, germanium and other cubic channels", "design": {"channel": "Ge", "host": "Si", "guest": "Zr", "share": 0.4, "nitrogen": 0}, "what": "one periodic stack of amorphous Si₀.₆Zr₀.₄O₂ and Ge(001), with two interfaces", "formula": "Zr18Ge88O106Si27", "method": "A stack is periodic, with two abrupt interfaces on Ge(001), and has no native oxide, interlayer, hydrogen or fixed charge. The insulator has just enough extra anions to take the electrons of the faces' cut bonds. The insulator was melted and quenched between the faces by the learned potential PET-MAD, with every mass set to 25 u, under restraints that keep the channel whole, its back bonds free of anions, the anions apart and the film unpolarised. Then r²SCAN relaxed it for up to about eight steps at one k-point, with the channel's inner planes held, and lined up the two sides by the potentials at their atoms. The insulator's edges are medians over 6 cells of the glass alone, which PET-MAD quenched and r²SCAN relaxed. They are from PBE0 with 1/ε∞ of exact exchange, in one snapshot of PET-MAD's zero-point and 300 K vibrations. The channel's edges are HSE06's at r²SCAN's lattice, with the valence edge raised as spin–orbit coupling raises r²SCAN's. The code is our DFT code, but for the channel's lattice and spin–orbit shift and the glass's ε∞, which are VASP's.", "check_against_measurements": {"summary": "This method failed its check, against internal photoemission from one group on 12 channels and photoemission from seven groups on silicon. Between channels, a change in the insulator's conduction edge over the channel's valence edge was 0.68 eV off (root mean square), where 0.5 was allowed and predicting no change gives 0.70. A change of insulator was 0.69 eV off for electrons, against 0.64, and 0.87 for holes, against 0.92. Without silica, both were about twice as far off as predicting no change. Against internal photoemission, the conduction edges of insulators other than silica lay 0.5 eV too low on silicon, on average, and 0.5 eV too high on germanium. Barriers for holes were 0.7 eV too high on average, and Al₂O₃'s and HfO₂'s on silicon 0.9 to 2.3 eV too high. Nine of the alloy channels weren't compared, SiGe among them. The channel's gap, which the barrier for electrons subtracts, is unchecked, as are the density, the permittivity and the bonds.", "properties": {}}, "caveats": ["The potential feels no long-range field, and it sets where the ions near the interface end up, and so the interface's dipole. Melting eight pairs again in r²SCAN moved their mean barriers by up to 0.7 eV, and the standard errors leave that out.", "A stack has a gap if r²SCAN gives it over 0.3 eV at its one k-point. The others are averaged in, and the mean is unsound if they are the majority.", "By our own rule, a cell is partly crystallised if its cations' strongest Bragg peak is over half a perfect crystal's. Glassy ones have 0.15 to 0.4 of it, and some lie between.", "The hybrid's gaps of these glasses can miss those of real films by about 2 eV either way. Silica's is 9.9 eV against a measured 8.9 (Afanas'ev and Stesmans, 2000)."], "this_stack": {"electron_barrier_ev": 3.471, "hole_barrier_ev": 3.666, "r2scan_gap_at_one_k_point_ev": 0.46}, "mean_of_all_stacks": {"electron_barrier_ev": 3.437, "hole_barrier_ev": 3.695, "percent_with_a_gap": 70.0}, "partly_crystallised": false, "strongest_bragg_peak_of_the_cations": 0.205, "mean_atom_of_the_channel_faces": {"bonds_to_insulator_anions": 1.938, "bonds_to_insulator_cations": 0.0, "bonds_along_the_face": 0.125, "share_with_under_four_bonds": 0.0}, "largest_force_left_ev_angstrom": 0.051, "quench_ps": 13.8, "structure_from_learned_potential": {"lattice_angstrom": [[11.361, 0.0, 0.0], [0.0, 11.361, 0.0], [0.0, 0.0, 33.087]], "sites_fractional": [["Ge", 0.0217, 0.0326, 0.4432], ["Ge", 0.2417, 0.2329, 0.4341], ["Ge", 0.9506, 0.4978, 0.4364], ["Ge", 0.3059, 0.8022, 0.4248], ["Ge", 0.4674, 0.9723, 0.4282], ["Ge", 0.7765, 0.2688, 0.4213], ["Ge", 0.5071, 0.5383, 0.4235], ["Ge", 0.7276, 0.7334, 0.4291], ["Ge", 0.1371, 0.4135, 0.4047], ["Ge", 0.3758, 0.1275, 0.3863], ["Ge", 0.1267, 0.8882, 0.3917], ["Ge", 0.3782, 0.6465, 0.3781], ["Ge", 0.6221, 0.3826, 0.387], ["Ge", 0.9031, 0.1335, 0.3839], ["Ge", 0.6296, 0.8867, 0.388], ["Ge", 0.8673, 0.6276, 0.3846], ["Ge", 0.0206, 0.268, 0.344], ["Ge", 0.2481, 0.0019, 0.3439], ["Ge", 0.0054, 0.7542, 0.3465], ["Ge", 0.2489, 0.5018, 0.3445], ["Ge", 0.5019, 0.2535, 0.3445], ["Ge", 0.7602, 0.0089, 0.3455], ["Ge", 0.5142, 0.7635, 0.3407], ["Ge", 0.7473, 0.5008, 0.3424], ["Ge", 0.125, 0.125, 0.3004], ["Ge", 0.375, 0.375, 0.3004], ["Ge", 0.125, 0.625, 0.3004], ["Ge", 0.375, 0.875, 0.3004], ["Ge", 0.625, 0.125, 0.3004], ["Ge", 0.875, 0.375, 0.3004], ["Ge", 0.625, 0.625, 0.3004], ["Ge", 0.875, 0.875, 0.3004], ["Ge", 0.0, 0.0, 0.2575], ["Ge", 0.25, 0.25, 0.2575], ["Ge", 0.0, 0.5, 0.2575], ["Ge", 0.25, 0.75, 0.2575], ["Ge", 0.5, 0.0, 0.2575], ["Ge", 0.75, 0.25, 0.2575], ["Ge", 0.5, 0.5, 0.2575], ["Ge", 0.75, 0.75, 0.2575], ["Ge", 0.125, 0.375, 0.2146], ["Ge", 0.375, 0.125, 0.2146], ["Ge", 0.125, 0.875, 0.2146], ["Ge", 0.375, 0.625, 0.2146], ["Ge", 0.625, 0.375, 0.2146], ["Ge", 0.875, 0.125, 0.2146], ["Ge", 0.625, 0.875, 0.2146], ["Ge", 0.875, 0.625, 0.2146], ["Ge", 0.0, 0.25, 0.1717], ["Ge", 0.25, 0.0, 0.1717], ["Ge", 0.0, 0.75, 0.1717], ["Ge", 0.25, 0.5, 0.1717], ["Ge", 0.5, 0.25, 0.1717], ["Ge", 0.75, 0.0, 0.1717], ["Ge", 0.5, 0.75, 0.1717], ["Ge", 0.75, 0.5, 0.1717], ["Ge", 0.125, 0.125, 0.1288], ["Ge", 0.375, 0.375, 0.1288], ["Ge", 0.125, 0.625, 0.1288], ["Ge", 0.375, 0.875, 0.1288], ["Ge", 0.625, 0.125, 0.1288], ["Ge", 0.875, 0.375, 0.1288], ["Ge", 0.625, 0.625, 0.1288], ["Ge", 0.875, 0.875, 0.1288], ["Ge", 0.0002, 0.9973, 0.0842], ["Ge", 0.254, 0.2441, 0.0857], ["Ge", 0.9965, 0.4991, 0.0852], ["Ge", 0.2491, 0.7538, 0.0858], ["Ge", 0.4964, 0.0041, 0.0833], ["Ge", 0.7479, 0.2514, 0.0829], ["Ge", 0.5011, 0.4963, 0.0878], ["Ge", 0.7544, 0.7485, 0.0848], ["Ge", 0.1225, 0.3668, 0.0469], ["Ge", 0.3694, 0.1253, 0.0363], ["Ge", 0.1245, 0.8694, 0.0394], ["Ge", 0.3731, 0.6188, 0.0486], ["Ge", 0.6137, 0.3767, 0.0403], ["Ge", 0.8785, 0.1261, 0.0413], ["Ge", 0.6216, 0.8709, 0.0445], ["Ge", 0.88, 0.6246, 0.0392], ["Ge", 0.0225, 0.2364, 0.9995], ["Ge", 0.2205, 0.0155, 0.9932], ["Ge", 0.0439, 0.7065, 0.9956], ["Ge", 0.2435, 0.498, 0.0078], ["Ge", 0.4541, 0.2925, 0.9944], ["Ge", 0.7602, 0.9838, 0.004], ["Ge", 0.5035, 0.7288, 0.0058], ["Ge", 0.7165, 0.5291, 0.0012], ["O", 0.689, 0.6574, 0.8911], ["O", 0.4167, 0.5157, 0.4668], ["Si", 0.2362, 0.6769, 0.7734], ["Zr", 0.9051, 0.0311, 0.5234], ["Si", 0.5932, 0.6806, 0.6377], ["O", 0.1864, 0.0901, 0.6201], ["O", 0.1608, 0.8779, 0.684], ["Si", 0.0483, 0.3991, 0.719], ["O", 0.656, 0.1703, 0.8222], ["Si", 0.4157, 0.3155, 0.6719], ["Zr", 0.6982, 0.4851, 0.9], ["O", 0.4685, 0.6232, 0.6243], ["O", 0.7729, 0.1744, 0.6512], ["O", 0.6153, 0.6334, 0.4437], ["Si", 0.4338, 0.5789, 0.8705], ["O", 0.4013, 0.7036, 0.8899], ["O", 0.5897, 0.7438, 0.7748], ["O", 0.2366, 0.9495, 0.9442], ["O", 0.7588, 0.9582, 0.6251], ["Si", 0.015, 0.0517, 0.8054], ["O", 0.9559, 0.8757, 0.5522], ["Si", 0.5916, 0.2141, 0.8651], ["Si", 0.285, 0.5757, 0.4715], ["O", 0.6902, 0.3102, 0.8776], ["O", 0.0038, 0.4784, 0.7578], ["O", 0.3426, 0.4059, 0.9775], ["Si", 0.7072, 0.7955, 0.8866], ["O", 0.4572, 0.0941, 0.7943], ["O", 0.754, 0.3848, 0.7179], ["O", 0.9578, 0.1378, 0.4781], ["O", 0.3523, 0.1022, 0.5642], ["O", 0.1029, 0.051, 0.541], ["O", 0.8043, 0.8357, 0.7664], ["O", 0.9641, 0.3227, 0.9612], ["O", 0.1767, 0.1254, 0.7209], ["O", 0.8645, 0.6392, 0.5515], ["O", 0.6865, 0.6591, 0.6013], ["O", 0.9009, 0.0953, 0.5831], ["O", 0.0793, 0.4367, 0.8444], ["O", 0.8625, 0.8818, 0.9839], ["O", 0.8487, 0.3827, 0.4508], ["Si", 0.6793, 0.8394, 0.7925], ["O", 0.1529, 0.6421, 0.8682], ["Si", 0.1647, 0.7662, 0.6532], ["O", 0.8783, 0.6176, 0.7018], ["O", 0.9787, 0.9126, 0.4755], ["O", 0.9971, 0.9894, 0.9284], ["Si", 0.5975, 0.0109, 0.9281], ["O", 0.0442, 0.9596, 0.77], ["O", 0.6549, 0.1701, 0.7457], ["Si", 0.2486, 0.2391, 0.7378], ["O", 0.6084, 0.2359, 0.5085], ["O", 0.481, 0.6001, 0.8253], ["Zr", 0.9247, 0.7399, 0.5088], ["O", 0.4583, 0.4111, 0.555], ["O", 0.8128, 0.597, 0.7774], ["O", 0.3838, 0.455, 0.6701], ["O", 0.9825, 0.6006, 0.4747], ["Si", 0.8486, 0.0699, 0.6282], ["O", 0.573, 0.0557, 0.6561], ["O", 0.3158, 0.9701, 0.87], ["O", 0.1323, 0.1401, 0.9778], ["O", 0.639, 0.9691, 0.7813], ["O", 0.6404, 0.625, 0.6789], ["Zr", 0.0618, 0.0003, 0.7094], ["O", 0.9662, 0.2372, 0.8807], ["O", 0.2099, 0.5364, 0.4322], ["O", 0.6183, 0.0951, 0.89], ["Si", 0.9259, 0.872, 0.9391], ["O", 0.1827, 0.361, 0.7263], ["O", 0.1779, 0.0924, 0.4553], ["Si", 0.8203, 0.9197, 0.725], ["O", 0.6989, 0.0457, 0.9598], ["O", 0.044, 0.4759, 0.6774], ["Zr", 0.9178, 0.4911, 0.8119], ["Zr", 0.6125, 0.336, 0.5568], ["O", 0.226, 0.5513, 0.7975], ["Si", 0.6275, 0.1847, 0.6445], ["Si", 0.6477, 0.9332, 0.6552], ["Zr", 0.3219, 0.13, 0.8316], ["O", 0.2156, 0.2674, 0.5668], ["O", 0.1753, 0.3955, 0.9204], ["O", 0.6917, 0.1518, 0.4424], ["Si", 0.3478, 0.569, 0.6424], ["O", 0.0076, 0.7545, 0.9465], ["O", 0.2689, 0.5201, 0.6049], ["Zr", 0.709, 0.5436, 0.7268], ["O", 0.5568, 0.2895, 0.6675], ["Si", 0.5931, 0.1028, 0.7823], ["Zr", 0.2385, 0.1366, 0.52], ["Zr", 0.0719, 0.9704, 0.5969], ["Zr", 0.9566, 0.704, 0.7508], ["O", 0.6111, 0.6338, 0.983], ["Si", 0.96, 0.5822, 0.6626], ["O", 0.2847, 0.2748, 0.4842], ["O", 0.7328, 0.037, 0.5109], ["O", 0.8663, 0.054, 0.7252], ["O", 0.5716, 0.8229, 0.6407], ["O", 0.7013, 0.9029, 0.6995], ["Zr", 0.2913, 0.431, 0.5562], ["O", 0.0858, 0.8635, 0.8678], ["O", 0.7359, 0.452, 0.5692], ["O", 0.2893, 0.7207, 0.471], ["O", 0.8673, 0.4776, 0.8745], ["O", 0.2294, 0.5331, 0.5134], ["O", 0.3716, 0.6824, 0.7581], ["O", 0.0416, 0.6933, 0.6517], ["O", 0.9072, 0.0295, 0.8379], ["Zr", 0.1396, 0.0162, 0.8923], ["O", 0.8272, 0.3413, 0.8006], ["O", 0.1305, 0.6881, 0.7407], ["O", 0.1465, 0.5944, 0.9808], ["Si", 0.7924, 0.5732, 0.5868], ["O", 0.2727, 0.6755, 0.6624], ["O", 0.7829, 0.7685, 0.4768], ["Zr", 0.3368, 0.3312, 0.9091], ["O", 0.3562, 0.2551, 0.6309], ["O", 0.7037, 0.8276, 0.8395], ["O", 0.9705, 0.2818, 0.7123], ["O", 0.4661, 0.0085, 0.9438], ["O", 0.2521, 0.1894, 0.8883], ["O", 0.5136, 0.4866, 0.8963], ["O", 0.4074, 0.7846, 0.9704], ["O", 0.8283, 0.8423, 0.9053], ["O", 0.2115, 0.7788, 0.8072], ["Zr", 0.8243, 0.2408, 0.7423], ["O", 0.4548, 0.249, 0.8599], ["O", 0.5156, 0.0372, 0.4754], ["Si", 0.2827, 0.1736, 0.6006], ["O", 0.9555, 0.1765, 0.789], ["Si", 0.1916, 0.524, 0.8438], ["O", 0.166, 0.8299, 0.6085], ["O", 0.8792, 0.5446, 0.6248], ["O", 0.9712, 0.0239, 0.6498], ["O", 0.9961, 0.6906, 0.8141], ["O", 0.6131, 0.212, 0.597], ["Si", 0.1068, 0.7514, 0.84], ["Si", 0.6371, 0.1132, 0.4862], ["O", 0.553, 0.5286, 0.7545], ["O", 0.2672, 0.2305, 0.786], ["O", 0.7556, 0.4655, 0.9547], ["O", 0.1356, 0.0765, 0.8315], ["Si", 0.4946, 0.6359, 0.7781], ["O", 0.473, 0.261, 0.9434], ["O", 0.9358, 0.8468, 0.7099], ["Zr", 0.8466, 0.1973, 0.841], ["Zr", 0.3865, 0.8663, 0.9166], ["Zr", 0.0089, 0.3854, 0.9066], ["O", 0.3173, 0.4833, 0.8656], ["O", 0.3715, 0.2511, 0.7121], ["O", 0.601, 0.8725, 0.9094]]}, "structure_after_r2scan": {"lattice_angstrom": [[11.361, 0.0, 0.0], [0.0, 11.361, 0.0], [0.0, 0.0, 33.087]], "sites_fractional": [["Ge", 0.0195, 0.0367, 0.4441], ["Ge", 0.2413, 0.2348, 0.4358], ["Ge", 0.9561, 0.4944, 0.436], ["Ge", 0.3133, 0.8003, 0.4269], ["Ge", 0.469, 0.9725, 0.4281], ["Ge", 0.783, 0.2654, 0.4234], ["Ge", 0.5123, 0.5369, 0.4257], ["Ge", 0.7299, 0.7316, 0.4289], ["Ge", 0.1412, 0.4135, 0.4062], ["Ge", 0.3743, 0.1284, 0.3878], ["Ge", 0.1329, 0.8788, 0.3897], ["Ge", 0.3799, 0.6427, 0.3789], ["Ge", 0.625, 0.3791, 0.3871], ["Ge", 0.9038, 0.1318, 0.3816], ["Ge", 0.6296, 0.8841, 0.3889], ["Ge", 0.8686, 0.6244, 0.3854], ["Ge", 0.0255, 0.2703, 0.3452], ["Ge", 0.2489, 0.0027, 0.3441], ["Ge", 0.003, 0.7522, 0.3461], ["Ge", 0.2485, 0.5008, 0.3452], ["Ge", 0.5014, 0.2514, 0.3447], ["Ge", 0.7584, 0.0061, 0.3454], ["Ge", 0.5132, 0.7623, 0.3414], ["Ge", 0.7472, 0.5005, 0.3427], ["Ge", 0.125, 0.125, 0.3004], ["Ge", 0.375, 0.375, 0.3004], ["Ge", 0.125, 0.625, 0.3004], ["Ge", 0.375, 0.875, 0.3004], ["Ge", 0.625, 0.125, 0.3004], ["Ge", 0.875, 0.375, 0.3004], ["Ge", 0.625, 0.625, 0.3004], ["Ge", 0.875, 0.875, 0.3004], ["Ge", 0.0, 0.0, 0.2575], ["Ge", 0.25, 0.25, 0.2575], ["Ge", 0.0, 0.5, 0.2575], ["Ge", 0.25, 0.75, 0.2575], ["Ge", 0.5, 0.0, 0.2575], ["Ge", 0.75, 0.25, 0.2575], ["Ge", 0.5, 0.5, 0.2575], ["Ge", 0.75, 0.75, 0.2575], ["Ge", 0.125, 0.375, 0.2146], ["Ge", 0.375, 0.125, 0.2146], ["Ge", 0.125, 0.875, 0.2146], ["Ge", 0.375, 0.625, 0.2146], ["Ge", 0.625, 0.375, 0.2146], ["Ge", 0.875, 0.125, 0.2146], ["Ge", 0.625, 0.875, 0.2146], ["Ge", 0.875, 0.625, 0.2146], ["Ge", 0.0, 0.25, 0.1717], ["Ge", 0.25, 0.0, 0.1717], ["Ge", 0.0, 0.75, 0.1717], ["Ge", 0.25, 0.5, 0.1717], ["Ge", 0.5, 0.25, 0.1717], ["Ge", 0.75, 0.0, 0.1717], ["Ge", 0.5, 0.75, 0.1717], ["Ge", 0.75, 0.5, 0.1717], ["Ge", 0.125, 0.125, 0.1288], ["Ge", 0.375, 0.375, 0.1288], ["Ge", 0.125, 0.625, 0.1288], ["Ge", 0.375, 0.875, 0.1288], ["Ge", 0.625, 0.125, 0.1288], ["Ge", 0.875, 0.375, 0.1288], ["Ge", 0.625, 0.625, 0.1288], ["Ge", 0.875, 0.875, 0.1288], ["Ge", 0.9993, 0.9971, 0.0845], ["Ge", 0.253, 0.2438, 0.0862], ["Ge", 0.9955, 0.4994, 0.086], ["Ge", 0.2491, 0.7537, 0.0866], ["Ge", 0.4965, 0.0044, 0.084], ["Ge", 0.747, 0.2512, 0.0837], ["Ge", 0.5012, 0.4956, 0.0883], ["Ge", 0.7536, 0.7492, 0.085], ["Ge", 0.1203, 0.3664, 0.0476], ["Ge", 0.3679, 0.1236, 0.0366], ["Ge", 0.1241, 0.8686, 0.04], ["Ge", 0.373, 0.6188, 0.0494], ["Ge", 0.6126, 0.3751, 0.0403], ["Ge", 0.8763, 0.1265, 0.0416], ["Ge", 0.619, 0.8709, 0.0443], ["Ge", 0.8781, 0.6229, 0.0395], ["Ge", 0.0208, 0.2353, 0.0006], ["Ge", 0.2182, 0.014, 0.9942], ["Ge", 0.0433, 0.7053, 0.9977], ["Ge", 0.243, 0.497, 0.0096], ["Ge", 0.4505, 0.2905, 0.9957], ["Ge", 0.7599, 0.9825, 0.005], ["Ge", 0.503, 0.7265, 0.0064], ["Ge", 0.7158, 0.5266, 0.0021], ["O", 0.6831, 0.6543, 0.8931], ["O", 0.425, 0.5162, 0.4696], ["Si", 0.234, 0.6687, 0.7739], ["Zr", 0.9053, 0.0268, 0.5235], ["Si", 0.5903, 0.6697, 0.6362], ["O", 0.1869, 0.0787, 0.6207], ["O", 0.1584, 0.8672, 0.6847], ["Si", 0.0451, 0.3888, 0.7186], ["O", 0.6506, 0.1663, 0.8237], ["Si", 0.4151, 0.305, 0.6722], ["Zr", 0.6942, 0.4816, 0.9006], ["O", 0.4643, 0.6133, 0.6241], ["O", 0.7714, 0.1636, 0.6517], ["O", 0.6225, 0.6286, 0.4453], ["Si", 0.4295, 0.5734, 0.8714], ["O", 0.3964, 0.6992, 0.8897], ["O", 0.5829, 0.7429, 0.7784], ["O", 0.2342, 0.9474, 0.9452], ["O", 0.7598, 0.9475, 0.6256], ["Si", 0.0106, 0.042, 0.8056], ["O", 0.9577, 0.8706, 0.5519], ["Si", 0.5854, 0.2122, 0.866], ["Si", 0.2921, 0.5741, 0.4735], ["O", 0.6843, 0.3072, 0.8788], ["O", 0.0005, 0.468, 0.7574], ["O", 0.3393, 0.4031, 0.9791], ["Si", 0.7062, 0.7913, 0.8877], ["O", 0.4539, 0.0867, 0.7956], ["O", 0.7527, 0.3749, 0.7176], ["O", 0.9495, 0.1378, 0.4784], ["O", 0.3536, 0.0897, 0.565], ["O", 0.1034, 0.047, 0.5411], ["O", 0.7999, 0.8285, 0.766], ["O", 0.9605, 0.3198, 0.962], ["O", 0.175, 0.1156, 0.7217], ["O", 0.8638, 0.6345, 0.551], ["O", 0.6814, 0.6455, 0.5996], ["O", 0.9002, 0.0876, 0.5835], ["O", 0.0752, 0.4298, 0.8451], ["O", 0.8657, 0.8809, 0.9868], ["O", 0.8535, 0.3802, 0.4521], ["Si", 0.6793, 0.834, 0.7941], ["O", 0.1468, 0.6357, 0.8685], ["Si", 0.1637, 0.7567, 0.6533], ["O", 0.8768, 0.6094, 0.7015], ["O", 0.9852, 0.9134, 0.4758], ["O", 0.9953, 0.9857, 0.9295], ["Si", 0.5945, 0.0062, 0.929], ["O", 0.039, 0.9492, 0.7704], ["O", 0.6527, 0.162, 0.7472], ["Si", 0.2465, 0.2305, 0.7378], ["O", 0.6059, 0.2322, 0.5081], ["O", 0.4784, 0.5896, 0.826], ["Zr", 0.926, 0.7354, 0.5084], ["O", 0.4573, 0.4023, 0.5583], ["O", 0.8117, 0.5901, 0.7767], ["O", 0.3844, 0.445, 0.6709], ["O", 0.9839, 0.5988, 0.4745], ["Si", 0.8481, 0.0604, 0.6284], ["O", 0.5712, 0.0455, 0.6549], ["O", 0.3128, 0.9653, 0.8709], ["O", 0.1314, 0.1394, 0.9797], ["O", 0.6394, 0.9649, 0.7855], ["O", 0.6386, 0.614, 0.6773], ["Zr", 0.0598, 0.9912, 0.7094], ["O", 0.9586, 0.2315, 0.8814], ["O", 0.2175, 0.5315, 0.4348], ["O", 0.6085, 0.095, 0.892], ["Si", 0.9248, 0.8686, 0.9414], ["O", 0.1799, 0.3516, 0.7259], ["O", 0.1733, 0.094, 0.4554], ["Si", 0.8166, 0.911, 0.7244], ["O", 0.6998, 0.038, 0.9595], ["O", 0.0381, 0.4647, 0.677], ["Zr", 0.9136, 0.4831, 0.8114], ["Zr", 0.6123, 0.3294, 0.5569], ["O", 0.2224, 0.5437, 0.7983], ["Si", 0.6264, 0.1746, 0.6442], ["Si", 0.646, 0.923, 0.6545], ["Zr", 0.3174, 0.1241, 0.832], ["O", 0.2181, 0.255, 0.5672], ["O", 0.1697, 0.3881, 0.9216], ["O", 0.6957, 0.1484, 0.4434], ["Si", 0.3453, 0.5574, 0.6427], ["O", 0.0076, 0.7522, 0.9484], ["O", 0.2647, 0.5048, 0.6063], ["Zr", 0.7092, 0.5346, 0.7254], ["O", 0.5561, 0.278, 0.6679], ["Si", 0.59, 0.0968, 0.7839], ["Zr", 0.2433, 0.1253, 0.5201], ["Zr", 0.072, 0.9621, 0.5966], ["Zr", 0.955, 0.6973, 0.7506], ["O", 0.6127, 0.6334, 0.9844], ["Si", 0.9577, 0.5734, 0.6621], ["O", 0.2854, 0.27, 0.4867], ["O", 0.7322, 0.0338, 0.5123], ["O", 0.8637, 0.0448, 0.7248], ["O", 0.5716, 0.8122, 0.6395], ["O", 0.6963, 0.8944, 0.6995], ["Zr", 0.29, 0.4205, 0.5567], ["O", 0.0818, 0.8572, 0.868], ["O", 0.7406, 0.4414, 0.5679], ["O", 0.2959, 0.7194, 0.4727], ["O", 0.8627, 0.4734, 0.8742], ["O", 0.2367, 0.5329, 0.5157], ["O", 0.3698, 0.6735, 0.7591], ["O", 0.0409, 0.6836, 0.652], ["O", 0.9037, 0.0225, 0.8387], ["Zr", 0.1362, 0.0103, 0.8927], ["O", 0.8249, 0.3329, 0.8008], ["O", 0.1284, 0.68, 0.7412], ["O", 0.1464, 0.594, 0.983], ["Si", 0.7917, 0.5651, 0.5855], ["O", 0.2708, 0.6648, 0.6629], ["O", 0.7866, 0.7716, 0.4763], ["Zr", 0.3303, 0.3255, 0.9099], ["O", 0.3557, 0.2435, 0.6318], ["O", 0.7133, 0.8186, 0.8403], ["O", 0.9688, 0.2701, 0.7123], ["O", 0.4655, 0.9991, 0.9469], ["O", 0.2457, 0.1834, 0.8887], ["O", 0.509, 0.4829, 0.8979], ["O", 0.4052, 0.7754, 0.9702], ["O", 0.8238, 0.8365, 0.9092], ["O", 0.2095, 0.7706, 0.8078], ["Zr", 0.8222, 0.231, 0.742], ["O", 0.4485, 0.2457, 0.8605], ["O", 0.5164, 0.0336, 0.4758], ["Si", 0.2836, 0.162, 0.601], ["O", 0.9502, 0.1661, 0.789], ["Si", 0.1869, 0.5175, 0.8445], ["O", 0.1652, 0.8208, 0.6088], ["O", 0.8767, 0.5385, 0.6241], ["O", 0.971, 0.0149, 0.6498], ["O", 0.993, 0.6853, 0.8137], ["O", 0.6149, 0.2043, 0.5967], ["Si", 0.1029, 0.7452, 0.84], ["Si", 0.6379, 0.1088, 0.4865], ["O", 0.5569, 0.5267, 0.7554], ["O", 0.2635, 0.2232, 0.7862], ["O", 0.753, 0.4634, 0.9551], ["O", 0.131, 0.0689, 0.8317], ["Si", 0.4935, 0.6305, 0.7794], ["O", 0.4652, 0.2551, 0.9447], ["O", 0.9323, 0.8381, 0.7095], ["Zr", 0.8419, 0.1896, 0.8411], ["Zr", 0.3838, 0.8613, 0.9174], ["Zr", 0.0025, 0.3799, 0.9068], ["O", 0.3119, 0.4786, 0.867], ["O", 0.3707, 0.2422, 0.7129], ["O", 0.5978, 0.8708, 0.908]]}, "definitions": "The barrier for holes is the channel's valence edge less the insulator's, and that for electrons is the insulator's conduction edge less the channel's. By our own rule, the glass's valence edge passes over one filled level for every 20 anions, which in oxides usually puts it 0.2 to 0.7 eV under the highest, and with nitrogen can put it further. Its conduction edge passes over up to as many empty levels that are spread over fewer than ten atoms.", "run_times": ["r²SCAN and HSE06 on the channel's crystal in our DFT code (8 atoms): 44 s on 16 vCPUs (Intel Xeon).", "melt, quench and vibrations of the glass with PET-MAD, 6 runs (105 atoms): 914 to 1,838 s each on 4 vCPUs (AMD EPYC, Intel Xeon).", "r²SCAN relaxation of the glass in our DFT code, 6 runs (105 atoms): 167 to 313 s each on 16 vCPUs (AMD EPYC).", "levels of the glass in our DFT code, once with HSE06 and twice with dielectric-dependent PBE0, 6 runs (105 atoms): 193 to 270 s each on 16 vCPUs (AMD EPYC).", "melt and quench of the insulator on the channel with PET-MAD, 10 runs (239 atoms): 1,004 to 1,331 s each on 16 vCPUs (AMD EPYC).", "r²SCAN relaxation of the stack in our DFT code, 10 runs (239 atoms): 202 to 715 s each on 16 vCPUs (AMD EPYC, Intel Xeon)."]}